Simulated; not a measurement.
{"formula": "HfCo4Au", "space_group": "F-43m", "property": "Bader charges", "method": {"name": "r²SCAN, with Bader's analysis of the density", "program": "our DFT code", "known_error": "In our tests on over 100 crystals, our DFT code's and VASP's mean charges of an element differed by 0.01 e in the median, and by about 0.3 e at most, in perchlorates, where our DFT code's match a calculation with all the electrons."}, "notes": ["A Bader charge is not an oxidation state: in a salt it's usually smaller, and in an alloy it also counts how the atoms share the space.", "Our own script averages the atoms' charges, and gives any maximum of the density on a bond between two like atoms of a non-metal or metalloid to those atoms.", "Electrons between the atoms, as in an electride, count as an atom's unless the density has a maximum there.", "The values leave out spin–orbit coupling.", "The remaining notes are on the crystal's structure and ground state.", "r²SCAN puts the magnetic metals Cr, Fe and Co too low in energy beside many of their compounds, so one that has been made can seem unstable, most of all where that element is among its competing phases.", "r²SCAN can give a metal moments that are too large, or that the real one lacks, and can choose the wrong order."], "structure": {"cell": {"a": 6.827}, "sites": [["Hf", "4a", 0, 0, 0], ["Co", "16e", 0.6259, 0.6259, 0.6259], ["Au", "4c", 0.25, 0.25, 0.25]], "relaxed_in": "r²SCAN", "starting_structure": "a calculated one from the Alexandria database"}, "values": {"mean_charges_e": {"Hf": 1.68, "Co": -0.2, "Au": -0.89}, "mean_basin_volumes_Å3": {"Hf": 12.7, "Co": 11.9, "Au": 19.3}}, "ground_state": {"method": "r²SCAN", "program": "our DFT code", "energy_above_hull_meV_per_atom": 41, "magnetic_order": "ferromagnetic"}, "run_times": {"this_property": ["Our DFT code, r²SCAN single point with Bader charges (6 atoms, 10×10×10 k-mesh, spin-polarised): 55 s on 4 vCPUs (AMD EPYC)."]}}